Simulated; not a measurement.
{"formula": "Zr3TaFe4", "space_group": "P4/mmm", "property": "plasma frequency and Fermi velocity", "method": {"name": "r²SCAN", "program": "The DFT code and BoltzTraP2 26.3.1", "known_error": "In our tests on 28 metals, its plasma frequencies missed the measured ones by 13% in the median and were mostly too high, most of all in the magnets Fe and FeSn, at 1.7 and 2.6 times the measured."}, "notes": ["BoltzTraP2 interpolated the bands from 2541 irreducible k-points. The sums over the Fermi surface are at 300 K, without spin–orbit coupling, averaged over magnetic domains. The plasma frequency is Drude's, unscreened. All electrons are taken to have one mean free path λ, which isn't calculated. Correlations that make electrons heavier are left out.", "These are the figures of the magnetic order that is given, and can change much with that order.", "The remaining notes are on the crystal's structure and ground state.", "r²SCAN puts the magnetic metals Cr, Fe and Co too low in energy beside many of their compounds, so one that has been made can seem unstable, most of all where that element is among its competing phases.", "r²SCAN can give a metal moments that are too large, or that the real one lacks, and can choose the wrong order."], "caution": "The crystal's structure or ground state is in some doubt; see the notes after the results.", "structure": {"cell": {"a": 3.132, "c": 12.758}, "sites": [["Zr", "1a", 0, 0, 0], ["Zr", "2g", 0, 0, 0.2521], ["Ta", "1b", 0, 0, 0.5], ["Fe", "2h", 0.5, 0.5, 0.1276], ["Fe", "2h", 0.5, 0.5, 0.386]], "relaxed_in": "r²SCAN", "starting_structure": "a calculated one from the Alexandria database"}, "values": {"plasma_frequency_eV": 3.31, "rms_fermi_velocity_1e5_m_per_s": 3.67, "resistivity_times_mean_free_path_1e-16_ohm_m2": 17.4, "lowest_plasma_frequency_eV": 3.08, "highest_plasma_frequency_eV": 3.42, "resistivity_times_mean_free_path_along_best_axis_1e-16_ohm_m2": 16.3, "resistivity_times_mean_free_path_along_worst_axis_1e-16_ohm_m2": 20.1}, "ground_state": {"method": "r²SCAN", "program": "dft", "energy_above_hull_meV_per_atom": 119, "magnetic_order": "antiferromagnetic"}, "notes_on_the_results": {"notes": ["The plasma frequency is 3.42 eV in the ab plane and 3.08 along c, with a root mean square of 3.31. On their own k-mesh, these sums have 0.49 states per eV and atom at the Fermi level.", "The resistivity times λ is 16.3 × 10⁻¹⁶ Ω m² in the ab plane and 20.1 along c, with a harmonic mean of 17.4.", "The remaining notes are on the crystal's structure and ground state.", "In its magnetic order, a distortion strains the crystal by up to 1.0%, which is averaged out in the structure that is given."]}, "run_times": {"this_property": ["r²SCAN single point with band energies, 18 runs (16 atoms, 392 k-points, spin-polarised): from 59 s (bands at 66 k-points) to 2.3 min (bands at 320 k-points) on 16 vCPUs (AMD EPYC), summing to 31 min.", "BoltzTraP2, band interpolation and Boltzmann transport, 5 runs (16 atoms): from 6 s (22 bands, 66 irreducible k-points) to 56 s (26 bands, 2,541 irreducible k-points) on 4 vCPUs (AMD EPYC), summing to 91 s.", "Together these used 8.3 vCPU-hours."]}}